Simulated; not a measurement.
{"material": "amorphous Si₅₀Ca₂₃La₂₀Al₇ oxynitride with 37% N", "family": "silicate glasses and oxynitrides", "design": {"base": "Si", "second": "Al", "second_percent": 7, "third": "La", "third_percent": 20, "fourth": "Ca", "fourth_percent": 23, "nitrogen": 37}, "nominal_atomic_percent": {"Al": 2.94, "Ca": 9.66, "La": 8.4, "N": 21.45, "O": 36.53, "Si": 21.01}, "method": "One cell of this glass, which learned potentials quenched from the melt and DFT then relaxed. One cell's values scatter about the glass's. Springs kept the hot anions from pairing. So fast a quench leaves more disorder than a real glass has, and the composition may really crystallise or unmix. VASP then calculated the cells in r²SCAN+rVV10 at one k-point, without spin. A cell counts as relaxed if no force is over 0.15 eV/Å. A learned potential proposes how the ions follow a strain or a field, and directions in which it slides are pinned. That can leave one cell's modulus a fifth too high. The moduli are Voigt's averages, an upper bound. Neighbours are counted within 1.32 times the cation's usual distance to its three nearest anions, and their means are over the cations. The mean bond length averages each kind of bond's median. The formation energy is from the elements' crystals and molecules, whose runs had their own cutoff and k-meshes, with no correction. The electrons' responses are plain r²SCAN's. The spectrum is of independent electrons on a finer mesh, with the empty bands raised by HSE06's shift. Tauc's line is fitted where α is 30,000 to 200,000 per cm, and no gap is given where it ends well below the cells' lowest transitions. The index is at 633 nm, from ε∞ in a finite field, with that spectrum's dispersion.", "check_against_measurements": {"summary": "Against measurements on dense films and bulk glasses of oxides and oxynitrides, this method's mean error, and its root-mean-square error in a change, were: density 1% low and 5% (45 cases); Young's modulus 18% low and 21% (29 cases); index 1% high and 3% (34 cases); dielectric constant κ 3% low and 37% (76 cases); Tauc gap 13% low and 23% (31 cases, and 1 with no value). Over amorphous materials of all sorts, they were 1% high and 2% for 50 bond lengths, and 1% high and 13% for 53 coordination numbers. No formation energy or thermal conductivity was compared.", "properties": {"density": {"bar": "met", "least_change_taken_as_resolved": "12%"}, "Young's modulus": {"bar": "missed, with an error in a change of 21% (23% among films), against a bar of 11% and 64% for predicting no change", "least_change_taken_as_resolved": "26%"}, "refractive index": {"bar": "missed, with an error in a change of 4.1% among films, against a bar of 3.5% and 19% for predicting no change", "least_change_taken_as_resolved": "7%"}, "dielectric constant κ": {"bar": "missed, with an error in a change of 37% (45% among films), against a bar of 15% and 90% for predicting no change", "least_change_taken_as_resolved": "45%"}, "Tauc gap": {"bar": "missed, with an error in a change of 23%, against a bar of 9% and 39% for predicting no change", "least_change_taken_as_resolved": "26%"}, "mean bond length": {"bar": "missed, with an error in a change of 2.7% among films, against a bar of 2% and 22% for predicting no change", "least_change_taken_as_resolved": "4%"}, "mean coordination number": {"bar": "missed, with an error in a change of 13% (15% among films), against a bar of 10% and 69% for predicting no change", "least_change_taken_as_resolved": "17%"}}}, "atoms_in_the_cell": {"Al": 3, "Ca": 9, "La": 8, "N": 21, "O": 36, "Si": 21}, "density_g_per_cm3": 3.726, "youngs_modulus_gpa": 112.186, "mean_coordination": 5.122, "mean_bond_length_angstrom": 2.139, "formation_energy_ev_per_atom": -2.57, "static_dielectric_constant": 11.81, "refractive_index": 1.88, "tauc_gap_ev": 4.42, "bulk_modulus_gpa": 84.094, "shear_modulus_gpa": 43.903, "electronic_dielectric_constant": 3.438, "hse06_gap_between_levels_at_gamma_ev": 4.027, "failures": [], "structure_from_the_learned_potential": {"cubic_cell_side_angstrom": 11.04, "positions_angstrom": {"Al": [[6.635, 1.153, 8.924], [0.79, 9.49, 8.647], [2.679, 3.584, 0.967]], "Ca": [[6.616, 4.537, 7.946], [6.571, 6.004, 4.161], [10.921, 2.255, 3.275], [1.12, 6.259, 7.304], [2.828, 4.824, 3.617], [8.811, 2.167, 6.672], [3.747, 2.885, 6.338], [9.501, 10.928, 0.265], [6.617, 9.462, 9.875]], "La": [[10.603, 6.579, 3.016], [7.899, 2.888, 11.003], [4.789, 0.773, 1.749], [9.751, 8.516, 6.198], [9.429, 6.848, 9.936], [3.735, 7.187, 1.214], [5.542, 10.625, 5.747], [0.904, 3.251, 8.744]], "N": [[2.682, 9.909, 8.764], [9.039, 6.164, 4.546], [3.996, 3.034, 2.144], [2.178, 5.344, 1.2], [9.401, 8.991, 3.889], [6.974, 10.55, 3.751], [0.161, 9.533, 1.88], [2.916, 1.653, 8.227], [4.595, 5.955, 10.3], [7.126, 8.456, 5.537], [0.016, 2.104, 5.776], [4.158, 4.702, 7.858], [6.262, 4.275, 0.801], [0.756, 10.84, 7.349], [1.917, 5.634, 9.352], [7.556, 4.084, 5.804], [3.098, 3.419, 10.209], [10.887, 4.599, 10.661], [0.641, 10.761, 4.458], [10.249, 4.569, 6.704], [0.416, 7.256, 0.198]], "O": [[5.275, 1.787, 9.872], [2.341, 9.19, 0.323], [8.236, 8.907, 0.401], [10.989, 8.012, 8.178], [0.562, 4.26, 4.148], [10.466, 2.017, 10.4], [7.173, 1.33, 1.807], [7.652, 0.446, 10.159], [1.147, 2.696, 1.33], [3.118, 0.725, 10.798], [9.631, 3.092, 1.608], [6.106, 10.973, 7.82], [3.33, 0.166, 3.439], [2.987, 0.35, 6.011], [0.767, 7.569, 5.347], [4.71, 9.795, 10.965], [7.087, 8.0, 2.835], [5.735, 2.004, 5.41], [8.846, 6.573, 1.34], [4.507, 4.945, 5.253], [0.074, 9.761, 10.237], [7.528, 2.577, 8.472], [5.659, 6.702, 6.918], [2.956, 9.161, 4.991], [7.543, 8.31, 8.264], [9.51, 0.392, 2.788], [1.78, 4.066, 6.466], [3.097, 6.904, 6.243], [8.092, 1.988, 4.252], [8.236, 6.308, 7.081], [7.435, 5.425, 9.847], [6.344, 3.754, 3.406], [2.533, 7.043, 3.515], [6.381, 7.136, 0.555], [9.454, 10.976, 6.149], [4.834, 5.64, 2.61]], "Si": [[7.703, 9.026, 4.01], [8.869, 5.214, 5.895], [0.361, 3.767, 5.708], [10.499, 10.086, 3.241], [10.989, 0.439, 5.972], [5.304, 4.124, 2.155], [10.824, 3.148, 0.511], [6.845, 3.0, 4.743], [2.408, 0.17, 7.634], [4.293, 5.799, 6.598], [6.142, 5.632, 10.857], [2.382, 10.645, 4.591], [3.246, 10.14, 10.365], [3.666, 1.916, 9.714], [7.712, 7.7, 1.344], [3.509, 4.994, 9.43], [7.072, 7.524, 6.952], [0.702, 8.882, 0.473], [2.328, 7.667, 4.96], [7.903, 0.774, 3.14], [1.149, 5.74, 10.92]]}}, "structure_relaxed_by_dft": {"cubic_cell_side_angstrom": 11.032, "positions_angstrom": {"Al": [[6.641, 1.149, 8.912], [0.798, 9.47, 8.639], [2.662, 3.578, 0.973]], "Ca": [[6.617, 4.534, 7.938], [6.581, 5.992, 4.162], [10.899, 2.251, 3.259], [1.12, 6.245, 7.299], [2.83, 4.825, 3.626], [8.824, 2.181, 6.663], [3.751, 2.881, 6.34], [9.507, 10.929, 0.269], [6.624, 9.46, 9.865]], "La": [[10.605, 6.559, 2.997], [7.877, 2.896, 10.992], [4.801, 0.771, 1.742], [9.753, 8.542, 6.202], [9.411, 6.864, 9.934], [3.734, 7.191, 1.215], [5.535, 10.611, 5.744], [0.889, 3.236, 8.735]], "N": [[2.683, 9.9, 8.753], [9.027, 6.147, 4.526], [3.989, 3.033, 2.145], [2.166, 5.34, 1.216], [9.395, 8.966, 3.866], [6.965, 10.541, 3.75], [0.173, 9.577, 1.865], [2.898, 1.658, 8.216], [4.578, 5.948, 10.304], [7.132, 8.443, 5.536], [0.042, 2.107, 5.772], [4.15, 4.69, 7.864], [6.255, 4.274, 0.803], [0.75, 10.818, 7.336], [1.903, 5.64, 9.357], [7.552, 4.08, 5.807], [3.083, 3.419, 10.206], [10.86, 4.612, 10.666], [0.641, 10.75, 4.448], [10.252, 4.563, 6.697], [0.408, 7.255, 0.235]], "O": [[5.274, 1.803, 9.836], [2.341, 9.18, 0.315], [8.235, 8.895, 0.404], [10.975, 7.994, 8.174], [0.544, 4.264, 4.123], [10.459, 2.027, 10.368], [7.151, 1.352, 1.821], [7.644, 0.455, 10.167], [1.131, 2.695, 1.328], [3.119, 0.723, 10.779], [9.609, 3.061, 1.598], [6.098, 10.949, 7.825], [3.362, 0.121, 3.43], [2.973, 0.362, 5.996], [0.762, 7.56, 5.347], [4.712, 9.781, 10.966], [7.056, 7.995, 2.837], [5.736, 1.996, 5.408], [8.819, 6.554, 1.354], [4.539, 4.937, 5.259], [0.063, 9.743, 10.219], [7.544, 2.573, 8.462], [5.656, 6.705, 6.941], [2.953, 9.153, 5.012], [7.575, 8.292, 8.273], [9.49, 0.387, 2.782], [1.8, 4.088, 6.421], [3.096, 6.882, 6.231], [8.099, 1.988, 4.259], [8.237, 6.295, 7.07], [7.427, 5.417, 9.839], [6.345, 3.746, 3.403], [2.536, 7.042, 3.511], [6.361, 7.135, 0.555], [9.445, 10.987, 6.124], [4.832, 5.641, 2.609]], "Si": [[7.697, 9.017, 4.007], [8.872, 5.207, 5.883], [0.37, 3.771, 5.691], [10.488, 10.08, 3.236], [10.991, 0.445, 5.96], [5.299, 4.118, 2.158], [10.806, 3.152, 0.503], [6.846, 3.0, 4.745], [2.399, 0.17, 7.624], [4.299, 5.787, 6.607], [6.128, 5.628, 10.85], [2.382, 10.637, 4.581], [3.249, 10.129, 10.352], [3.66, 1.925, 9.7], [7.692, 7.692, 1.35], [3.495, 4.991, 9.428], [7.078, 7.516, 6.955], [0.699, 8.886, 0.477], [2.327, 7.659, 4.964], [7.891, 0.775, 3.147], [1.142, 5.741, 10.927]]}}, "run_times": ["melt and quench on the learned potential PET-MAD-S 1.6 (with VASP's single points, to correct its pressure), 6 runs (98 to 102 atoms): 6,289 to 9,777 s each on 4 vCPUs (AMD EPYC).", "r²SCAN+rVV10 relaxation in VASP, 6 runs (98 to 102 atoms): 465 to 2,640 s each on 16 vCPUs (AMD EPYC).", "r²SCAN response to a field in VASP, 4 runs (98 to 102 atoms): 1,716 to 4,133 s each on 16 vCPUs (AMD EPYC).", "r²SCAN+rVV10 force constants in VASP, 4 runs (98 to 102 atoms): 547 to 2,097 s each on 16 vCPUs (AMD EPYC, Intel Xeon).", "r²SCAN+rVV10 elastic constants in VASP, 6 runs (98 to 102 atoms): 913 to 1,503 s each on 16 vCPUs (AMD EPYC, Intel Xeon).", "HSE06 levels in VASP, 4 runs (98 to 102 atoms): 241 to 409 s each on 16 vCPUs (AMD EPYC).", "r²SCAN optical spectrum in VASP, 4 runs (98 to 102 atoms): 851 to 1,090 s each on 16 vCPUs (AMD EPYC)."]}